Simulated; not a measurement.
{"formula": "Sb2XeF12", "space_group": "P2_1", "property": "orbital make-up of the electronic states", "method": {"name": "r²SCAN+rVV10, with Löwdin's projections of the states", "program": "our DFT code", "known_error": "In our tests on 61 crystals, our DFT code and VASP agreed within 0.05 eV on a centre and 1 point on a share nine times in ten, but another choice of orbitals often changes a share by 10 to 60% of itself, and typically moves a centre by 0.1 eV, or by 0.3 for an early metal's d and 0.7 for a metal's p."}, "notes": ["Our DFT code projects the states on free atoms' orbitals, made orthogonal by Löwdin's method, and our own script averages over energy, so counts and shares are approximate.", "A shell's centre is the mean energy of the middle 80% of its filled states, over all its element's atoms, and its marks are the means around their 10% and 90% points. Its count includes its share of the bonds, so a formally empty shell has one too.", "What a shell has below the lowest energy that is counted, as in the 2s bands of N, O and F, is left out, so its count can be short.", "Energies are from the valence-band top, and states are counted down to −12 eV, or −17 for Sb 5s. A shell may have gaps between its marks, so its centre is a mean and needn't be a level. Weight in a distant band can pull a mark far out, and the centre too.", "The shares of the highest filled and the lowest empty state are means over any states that are degenerate with them. Those within 0.3 eV can differ, since a flatter band nearby can outweigh that state.", "The rest of the states lies in shells that aren't named, such as most elements' outer s, or in no orbital, as between the atoms.", "These states are calculated without spin–orbit coupling, which would split Sb 5p and Xe 5p.", "The remaining notes are on the crystal's structure and ground state.", "In a crystal of molecules, the gap in r²SCAN+rVV10 was typically 35 to 45% narrower than by G₀W₀ in our tests.", "With spin–orbit coupling a gap in r²SCAN+rVV10 is usually too narrow, so it needn't be nearer the real one than the gap without."], "structure": {"cell": {"a": 7.091, "b": 9.098, "c": 8.034, "beta": 108.47}, "sites": [["Sb", "2a", 0.0499, 0, 0.1363], ["Sb", "2a", 0.3098, 0.2599, 0.6982], ["Xe", "2a", 0.3228, 0.7695, 0.7057], ["F", "2a", 0.0798, 0.6105, 0.7196], ["F", "2a", 0.133, 0.3614, 0.51], ["F", "2a", 0.1352, 0.3372, 0.8458], ["F", "2a", 0.1533, 0.5633, 0.0594], ["F", "2a", 0.1498, 0.8738, 0.0019], ["F", "2a", 0.1357, 0.0991, 0.6511], ["F", "2a", 0.2153, 0.9256, 0.3485], ["F", "2a", 0.2154, 0.1602, 0.1416], ["F", "2a", 0.4498, 0.4354, 0.7746], ["F", "2a", 0.4572, 0.1674, 0.9066], ["F", "2a", 0.4682, 0.1933, 0.5671], ["F", "2a", 0.4793, 0.405, 0.3102]], "relaxed_in": "r²SCAN+rVV10", "starting_structure": "a measured one from the Crystallography Open Database"}, "values": {"filled_shells": {"Sb 5s": {"electrons_per_atom": 0.6, "centre_eV": -7.56, "lower_mark_eV": -8.2, "upper_mark_eV": -6.1}, "Sb 5p": {"electrons_per_atom": 0.8, "centre_eV": -4.18, "lower_mark_eV": -5.6, "upper_mark_eV": -2.5}, "Xe 5p": {"electrons_per_atom": 4.6, "centre_eV": -1.53, "lower_mark_eV": -5.1, "upper_mark_eV": 0.0}, "F 2p": {"electrons_per_atom": 5.5, "centre_eV": -2.26, "lower_mark_eV": -4.8, "upper_mark_eV": -1.1}}, "shares_within_0.3_eV_of_the_valence_band_top_percent": {"Xe 5p": 61, "F 2p": 38, "the rest": 1}, "shares_within_0.3_eV_of_the_conduction_band_bottom_percent": {"Xe 5p": 57, "F 2p": 32, "Sb 5s": 3, "Sb 5p": 1, "the rest": 7}, "shares_of_the_highest_filled_state_percent": {"Xe 5p": 59, "F 2p": 40, "the rest": 1}, "shares_of_the_lowest_empty_state_percent": {"Xe 5p": 55, "F 2p": 31, "Sb 5s": 6, "Sb 5p": 1, "the rest": 7}}, "ground_state": {"method": "r²SCAN+rVV10", "program": "our DFT code", "energy_above_hull_meV_per_atom": 1, "magnetic_order": "none"}, "notes_on_the_results": {"notes": ["The remaining notes are on the crystal's structure and ground state.", "Its volume ends 6% smaller than in the measured structure from which it began. The calculation leaves out thermal and zero-point expansion."]}, "run_times": {"this_property": ["Our DFT code, r²SCAN+rVV10 single point with density of states (30 atoms, 48 k-points, 432-point k-mesh for the density of states): 2.4 min on 16 vCPUs (AMD EPYC)."]}}